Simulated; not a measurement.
{"formula": "PdPtCu", "space_group": "I4mm", "property": "electric field gradients and quadrupole couplings", "method": {"name": "r²SCAN", "program": "our DFT code", "known_error": "In our tests on 74 crystals, 83 quadrupole couplings of various elements lay typically 10% from the measured ones, and within 25% four times in five, though small ones can be far off."}, "notes": ["The gradients are for atoms at rest. Vzz is the tensor's principal value of largest size. A coupling is the size of eQVzz/h, for the isotope's tabulated quadrupole moment Q (Stone, IAEA, INDC(NDS)-0833, 2021). The gradients are calculated with harder PAW data than usual, which can change the gradients at elements other than Pt by about a tenth.", "Spin–orbit coupling is left out, which can move the gradients at and beside Pt. In our tests it moved some heavy elements' by next to nothing, and Bi's in Bi₂Se₃ by over half.", "The gradient at Pd and Pt is what is left of large parts that cancel. In our repeats of gradients over 0.3 × 10²¹ V/m² that passed our other checks, our DFT code's and VASP's sizes differed by over a quarter at 3 of 36 sites of Pd and 12 of 55 of Pt."], "caution": "Some of these results are doubtful; see the notes after them.", "values": {"sites": {"Pd": {"Vzz_1e21_V_per_m2": -0.43, "asymmetry": 0.0, "isotope": "105Pd", "quadrupole_coupling_size_MHz": 6.83, "highest_NQR_line_MHz": 2.05}, "Cu": {"Vzz_1e21_V_per_m2": -0.77, "asymmetry": 0.0, "isotope": "63Cu", "quadrupole_coupling_size_MHz": 4.12, "highest_NQR_line_MHz": 2.06}}}, "structure": {"cell": {"a": 2.74, "c": 11.138}, "sites": [["Pd", "2a", 0, 0, 0], ["Pt", "2a", 0, 0, 0.3184], ["Cu", "2a", 0, 0, 0.6592]], "relaxed_in": "r²SCAN", "starting_structure": "a calculated one from the Alexandria database"}, "ground_state": {"method": "r²SCAN", "program": "our DFT code", "energy_above_hull_meV_per_atom": 23, "magnetic_order": "none"}, "notes_on_the_results": {"notes": ["At Pt, a coarser mesh of k-points changes the gradient by 23%.", "By Löwdin's projections, Pt's d orbitals hold 9.08 electrons, and dxy + dx²−y² − (dxz + dyz)/2 − dz² is −0.12, with z along the axis of Vzz. These counts move charge from anions to cations, so they compare only between sites with like neighbours, and to about 0.03 electron. A positive imbalance makes Vzz more positive, but uneven p orbitals, which aren't counted, often outweigh it.", "At Pd and Cu, a coarser mesh of k-points may change the gradient by up to a quarter, or by 0.04 × 10²¹ V/m² where it is small."]}, "run_times": {"this_property": ["Our DFT code, r²SCAN single point with electric field gradients (3 atoms, 24,696 k-points, 800 eV cutoff): 48 s on 16 vCPUs (AMD EPYC).", "Our DFT code, r²SCAN single point with electric field gradients (3 atoms, 9,000 k-points, 800 eV cutoff): 67 s on 4 vCPUs (AMD EPYC).", "Our DFT code, r²SCAN single point (3 atoms, 5,400 k-points): 30 s on 4 vCPUs (AMD EPYC).", "Together these used 19 vCPU-minutes."]}}